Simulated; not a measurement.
{"formula": "TaNi2TeSe", "space_group": "Pnma", "property": "relaxed structure and formation energy", "method": {"name": "r²SCAN+rVV10", "program": "dft", "known_error": "On layered crystals in our tests, it missed measured formation enthalpies by 0.08 eV per atom and volumes by 1.9% on average. Its competing phases and elements may have used any of our builds. Put on one zero, their energies agreed within 0.13 meV per atom in nine of ten, but about one magnetic run in fifty ended in another state."}, "notes": ["The values with spin–orbit coupling rest on a further run, with no atom moved. All the others leave it out.", "The hull is built from a list of measured and predicted phases of these elements, in the same method. Most of those were relaxed by a learned potential and then loosely by DFT, which in a few left the potential's cell as it was.", "In our tests the cohesive energies of 22 transition metals missed by 0.4 eV per atom on average, and a compound carries its elements' errors in proportion.", "The states at the Fermi level are averaged over about 0.1 eV.", "A label such as Ni1 counts that element's sites, in the structure's order.", "Our list of phases has no other structure of this formula, so none was compared."], "structure": {"cell": {"a": 6.399, "b": 3.502, "c": 16.482}, "sites": [["Ni", "4c", 0.1005, 0.25, 0.1809], ["Ni", "4c", 0.2126, 0.25, 0.3198], ["Ta", "4c", 0.0937, 0.25, 0.7221], ["Te", "4c", 0.0935, 0.25, 0.9011], ["Se", "4c", 0.4066, 0.25, 0.1012]], "relaxed_in": "r²SCAN+rVV10", "before_relaxation": {"source": "a calculated one from the Materials Project", "space_group": "Pnma", "cell": {"a": 6.495, "b": 3.514, "c": 16.553}, "sites": [["Ni", "4c", 0.1033, 0.25, 0.1804], ["Ni", "4c", 0.2144, 0.25, 0.3207], ["Ta", "4c", 0.0918, 0.25, 0.7213], ["Te", "4c", 0.0903, 0.25, 0.9029], ["Se", "4c", 0.409, 0.25, 0.0999]]}}, "values": {"formation_energy_eV_per_atom": -0.506, "energy_above_hull_meV_per_atom": 0, "cohesive_energy_eV_per_atom": 5.18, "band_gap_eV": 0.0, "states_at_fermi_level_per_eV_per_atom": 0.52, "unenhanced_sommerfeld_coefficient_mJ_per_K2_per_mol_of_atoms": 1.23, "density_g_per_cm3": 9.08, "volume_Å3_per_atom": 18.47, "magnetic_order": "none", "formation_energy_with_spin_orbit_eV_per_atom": -0.502, "band_gap_with_spin_orbit_eV": 0.0, "states_at_fermi_level_with_spin_orbit_per_eV_per_atom": 0.53, "dimensions_of_bonding": 2, "is_polar": false, "nearest_neighbours_Å": {"Ni–Se": 2.35, "Ni–Te": 2.53, "Ta–Se": 2.65}, "neighbours": {"Ni1": "1 Se at 2.36 Å, 2 Ni at 2.40 and 2.48 Å, 2 Te at 2.54 Å and 4 Ta (2 at 2.68 and 2 at 2.71 Å)", "Ni2": "1 Se at 2.35 Å, 2 Ni at 2.40 and 2.48 Å, 2 Te at 2.53 Å and 4 Ta (2 at 2.68 and 2 at 2.72 Å)", "Ta": "2 Se at 2.65 Å, 8 Ni (4 at 2.68, 2 at 2.71 and 2 at 2.72 Å), 1 Te at 2.95 Å and 2 Ta at 3.33 Å [2 more Te at 3.79 Å]", "Te": "4 Ni (2 at 2.53 and 2 at 2.54 Å) and 1 Ta at 2.95 Å", "Se": "2 Ni at 2.35 and 2.36 Å (113° apart) and 2 Ta at 2.65 Å"}, "lowest_mixture_of_other_formulas": [{"formula": "Ta2NiSe5", "space_group": "Cmcm", "share_of_atoms": 0.32, "formation_energy_eV_per_atom": -0.833, "structure_is_from": "the Materials Project"}, {"formula": "TaNi3", "space_group": "I4/mmm", "share_of_atoms": 0.302, "formation_energy_eV_per_atom": -0.346, "structure_is_from": "the Materials Project"}, {"formula": "Ta2Ni3Te5", "space_group": "Pnma", "share_of_atoms": 0.222, "formation_energy_eV_per_atom": -0.415, "structure_is_from": "the Materials Project"}, {"formula": "Ni3Te4", "space_group": "Fd-3m", "share_of_atoms": 0.156, "formation_energy_eV_per_atom": -0.23, "structure_is_by_analogy": true}], "energy_above_that_mixture_meV_per_atom": -7}, "notes_on_the_results": {"notes": ["DFT reaches this structure both by itself and after a learned potential has taken the relaxation's first steps. No distortion of lower symmetry was looked for, except any that an order of spins or orbitals brings, so the crystal may be unstable against one.", "Through its 2 Te and 1 Se, each Ni shares an edge with 1 Ni, and corners with 5 Ni (Ni–Te/Se–Ni 87 to 116°) and 4 Ta. Through its 1 Te and 2 Se, Ta shares corners with 8 Ni and 2 Ta (Ta–Se–Ta 83°).", "The strongest bonds, judged by their lengths, form layers, and the shortest contact between those is Te–Se at 3.86 Å.", "The formation energy is relative to ferromagnetic fcc Ni, bcc Ta, trigonal Te and trigonal Se.", "No lower state came from starting with parallel or opposed spins."]}, "run_times": {"relaxation_and_ground_state": ["r²SCAN+rVV10 single point, 2 runs (20 atoms, spin-polarised): 55 s (24 k-points) and 63 s (30 k-points) on 4 vCPUs (AMD EPYC).", "r²SCAN+rVV10 single point, 11 runs (light settings): from 8 s (20 atoms, 100 k-points) to 69 s (40 atoms, 60 k-points, spin-polarised) on 16 vCPUs (AMD EPYC), summing to 5.6 min.", "r²SCAN+rVV10 relaxation, 4 runs (20 atoms): from 17 s (48 k-points, 4 steps) to 50 s (224 k-points, 7 steps) on 16 vCPUs, summing to 2.3 min.", "r²SCAN+rVV10 single point with band energies (20 atoms, 120 k-points, bands at 138 k-points): 36 s on 16 vCPUs (AMD EPYC).", "r²SCAN+rVV10 single point with density of states (20 atoms, 64 k-points, 512-point k-mesh for the density of states): 24 s on 16 vCPUs (AMD EPYC).", "r²SCAN+rVV10+SOC single point with density of states (20 atoms, 64 k-points, 512-point k-mesh for the density of states): 1.9 min on 16 vCPUs (AMD EPYC).", "Together these used 3.0 vCPU-hours."]}}